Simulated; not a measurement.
{"formula": "Ca3Cu2Al4", "space_group": "C2/m", "property": "relaxed structure and formation energy", "method": {"name": "r²SCAN", "program": "dft", "known_error": "On alloys and other crystals with few anions or none in our tests, it missed measured formation enthalpies by 0.05 eV per atom and volumes by 1.5% on average. Its competing phases and elements may have used any of our builds. Put on one zero, their energies agreed within 0.13 meV per atom in nine of ten, but about one magnetic run in fifty ended in another state."}, "notes": ["A learned potential took the relaxation's first steps, and DFT finished it. No distortion of lower symmetry was looked for, except any that an order of spins or orbitals brings, so the crystal may be unstable against one.", "The hull is built from a list of measured and predicted phases of these elements, in the same method. Most of those were relaxed by a learned potential and then loosely by DFT, which in a few left the potential's cell as it was.", "In our tests the cohesive energies of 22 transition metals missed by 0.4 eV per atom on average, and a compound carries its elements' errors in proportion.", "The states at the Fermi level are averaged over about 0.1 eV.", "A label such as Ca1 counts that element's sites, in the structure's order.", "The formation energy is relative to fcc Ca, fcc Cu and fcc Al.", "Our list of phases has no other structure of this formula, so none was compared."], "values": {"formation_energy_eV_per_atom": -0.249, "energy_above_hull_meV_per_atom": 78, "cohesive_energy_eV_per_atom": 3.4, "band_gap_eV": 0.0, "states_at_fermi_level_per_eV_per_atom": 0.46, "unenhanced_sommerfeld_coefficient_mJ_per_K2_per_mol_of_atoms": 1.09, "density_g_per_cm3": 3.0, "volume_Å3_per_atom": 21.88, "magnetic_order": "none", "dimensions_of_bonding": 3, "is_polar": false, "nearest_neighbours_Å": {"Cu–Al": 2.43, "Ca–Cu": 3.06, "Ca–Al": 3.18}, "neighbours": {"Ca1": "8 Al (2 at 3.18, 4 at 3.22 and 2 at 3.58 Å), 4 Cu at 3.80 Å and 4 Ca at 3.83 Å", "Ca2": "4 Cu (1 at 3.06, 2 at 3.22 and 1 at 3.23 Å), 8 Al at 3.18 to 3.32 Å and 3 Ca (1 at 3.62 and 2 at 3.83 Å)", "Cu": "4 Al (1 at 2.43, 2 at 2.47 and 1 at 2.53 Å) and 4 Ca (1 at 3.06, 2 at 3.22 and 1 at 3.23 Å)", "Al1": "3 Cu (2 at 2.47 and 1 at 2.53 Å), 1 Al at 3.08 Å and 6 Ca at 3.18 to 3.58 Å [2 more Al at 3.54 Å]", "Al2": "1 Cu at 2.43 Å, 2 Al at 2.71 Å and 6 Ca (3 at 3.18, 1 at 3.19 and 2 at 3.22 Å)"}, "shortest_distances_of_other_pairs_Å": {"Cu–Cu": 3.53}, "lowest_mixture_of_other_formulas": [{"formula": "CaCuAl2", "space_group": "Cmcm", "share_of_atoms": 0.77, "formation_energy_eV_per_atom": -0.362, "structure_is_by_analogy": true}, {"formula": "Ca8Al3", "space_group": "P-1", "share_of_atoms": 0.163, "formation_energy_eV_per_atom": -0.185, "structure_is_from": "the Materials Project"}, {"formula": "Ca3Cu4Al2", "space_group": "C2/m", "share_of_atoms": 0.067, "formation_energy_eV_per_atom": -0.261, "structure_is_from": "Alexandria"}], "energy_above_that_mixture_meV_per_atom": 78}, "structure": {"cell": {"a": 10.722, "b": 4.441, "c": 8.519, "beta": 103.81}, "sites": [["Ca", "2a", 0, 0, 0], ["Ca", "4i", 0.3867, 0, 0.3051], ["Cu", "4i", 0.3217, 0, 0.6567], ["Al", "4i", 0.1198, 0, 0.43], ["Al", "4i", 0.2756, 0, 0.9224]], "relaxed_in": "r²SCAN", "before_relaxation": {"source": "a calculated one from the Alexandria database", "space_group": "C2/m", "cell": {"a": 10.659, "b": 4.483, "c": 8.535, "beta": 102.87}, "sites": [["Ca", "2a", 0, 0, 0], ["Ca", "4i", 0.3842, 0, 0.3033], ["Cu", "4i", 0.3203, 0, 0.6516], ["Al", "4i", 0.1127, 0, 0.43], ["Al", "4i", 0.2778, 0, 0.9227]]}}, "notes_on_the_results": {"notes": ["No lower state came from starting with parallel or opposed spins."]}, "run_times": {"relaxation_and_ground_state": ["The learned potential PET-MAD, first guess at the structure, which DFT may not use (9 atoms): 22 s on 4 vCPUs (Intel Xeon).", "r²SCAN single point, 3 runs (9 atoms): from 14 s (192 k-points, light settings) to 17 s (50 k-points, spin-polarised) on 4 vCPUs (Intel Xeon), summing to 46 s.", "r²SCAN single point, 8 runs: from 7 s (9 atoms, 192 k-points, spin-polarised, light settings) to 27 s (18 atoms, 96 k-points, spin-polarised, light settings) on 16 vCPUs, summing to 2.2 min.", "r²SCAN relaxation (9 atoms, 200 k-points, 7 steps): 12 s on 16 vCPUs (Intel Xeon).", "r²SCAN single point with band energies (9 atoms, 240 k-points, bands at 347 k-points): 37 s on 16 vCPUs (Intel Xeon).", "Together these used 53 vCPU-minutes."]}}